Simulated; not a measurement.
{"formula": "SbOF", "space_group": "Pnma", "property": "spin–orbit splittings at the band edges", "method": {"name": "r²SCAN with spin–orbit coupling", "program": "dft", "known_error": "In our tests on 11 semiconductors with no atom heavier than tellurium, r²SCAN's split-off energies were typically 5% under the measured ones (in Carrier and Wei, arXiv:cond-mat/0403409), while its gaps are usually too narrow, and its spin splittings have had only one test against measurement (Sakano et al., arXiv:1205.3005)."}, "notes": ["The bands, and so the gap, were made self-consistent with spin–orbit coupling, with no atom moved.", "The crystal has an inversion, which with time reversal keeps every level twofold, so no band's spins are split.", "Coordinates of k are in the reciprocal axes of the conventional cell.", "The remaining notes are on the crystal's structure and ground state.", "The gap in r²SCAN+rVV10 is typically 20 to 30% too narrow, by our tests."], "structure": {"cell": {"a": 8.86, "b": 4.074, "c": 5.361}, "sites": [["Sb", "4c", 0.0718, 0.25, 0.2188], ["O", "4c", 0.4426, 0.25, 0.5891], ["F", "4c", 0.2666, 0.25, 0.0428]], "relaxed_in": "r²SCAN+rVV10", "starting_structure": "a measured one from the Crystallography Open Database"}, "values": {"r²SCAN_gap_without_the_coupling_eV": 3.56, "r²SCAN_gap_with_the_coupling_eV": 3.54, "valence_top_at": "Γ", "conduction_bottom_at": "near k = (0, 0.44, 0)", "valence_spin_splitting_meV": 0, "valence_spin_splitting_coefficient_α_eV_Å": 0, "conduction_spin_splitting_meV": 0, "conduction_spin_splitting_coefficient_α_eV_Å": 0}, "ground_state": {"method": "r²SCAN+rVV10", "program": "dft", "energy_above_hull_meV_per_atom": 0, "magnetic_order": "none"}, "notes_on_the_results": {"notes": ["Without the coupling, neither edge is a threefold level that lies clear of the other bands, so no split-off energy is given."]}, "run_times": {"this_property": ["r²SCAN single point, 2 runs (12 atoms): 7 s (48 k-points) and 18 s (180 k-points) on 4 vCPUs (AMD EPYC).", "r²SCAN single point with band energies, 3 runs (12 atoms, 48 k-points): from 10 s (bands at 6 k-points) to 25 s (bands at 84 k-points) on 4 vCPUs (AMD EPYC), summing to 48 s.", "r²SCAN+SOC single point with band energies (12 atoms, 48 k-points, with a search for the band edges): 99 s on 16 vCPUs (AMD EPYC).", "Together these used 31 vCPU-minutes."]}}